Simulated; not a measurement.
{"formula": "LaCuO2", "space_group": "R-3m", "property": "elastic stiffness", "method": {"name": "r²SCAN, from the stresses under strains of about 1% with the atoms relaxed, at 0 K", "program": "dft", "known_error": "In our tests of r²SCAN on semiconductors and insulators without moments, the bulk modulus was typically 6% from the measured one (167 crystals), and the shear modulus 4%, mostly too high (57)."}, "notes": ["The constants are the independent ones, in Voigt's notation, with x along a and y in the plane of a and b.", "The first three moduli are a polycrystal's, as Hill's means of Reuss's and Voigt's bounds, and they give the sound speeds and the Debye temperature. The hydrostatic bulk modulus is a single crystal's, in the limit of zero pressure. The minimum conductivity is Cahill's estimate of what vibrations alone would carry in the same solid fully disordered, at high temperature, and isn't the crystal's.", "An elastically stable crystal can still have unstable vibrations.", "The remaining notes are on the crystal's structure and ground state.", "r²SCAN binds monovalent Cu in oxides too weakly against divalent Cu and the metal, by about 0.1 eV for each Cu atom in our test against measurement. So it makes Cu₂O unstable against CuO and Cu, though the real one is stable.", "r²SCAN puts Cu's and Ag's filled d levels too high, so such a compound's gap is typically 0.8 to 1.5 eV too narrow, and can close."], "caution": "Some of these results are doubtful; see the notes after them.", "values": {"bulk_modulus_GPa": 108, "shear_modulus_GPa": 27.3, "young_modulus_GPa": 75.5, "poisson_ratio": 0.38, "elastically_stable": true, "elastic_constants_GPa": {"C11": 162, "C12": 69.6, "C13": 78.3, "C33": 204, "C44": 11.3, "C14": -3.0}, "density_g_per_cm3": 5.38, "hydrostatic_bulk_modulus_GPa": 107, "bulk_modulus_bounds_GPa": [107, 109], "shear_modulus_bounds_GPa": [20.6, 34.0], "universal_anisotropy_index": 3.3, "bulk_over_shear_modulus": 3.96, "young_moduli_along_x_y_z_GPa": [119, 119, 151], "linear_compressibilities_along_x_y_z_per_TPa": [3.58, 3.58, 2.16], "longitudinal_sound_speed_km_per_s": 5.18, "transverse_sound_speed_km_per_s": 2.25, "mean_sound_speed_km_per_s": 2.54, "debye_temperature_K": 288, "minimum_lattice_thermal_conductivity_W_per_m_K": 0.78}, "measured": ["Measured: bulk modulus 154 GPa (delafossite, rhombohedral, powder, high-pressure XRD).", "Measured: bulk modulus 154 GPa (delafossite, powder, 298 K, 3rd-order Birch-Murnaghan fit, high-pressure XRD)."], "structure": {"cell": {"a": 3.852, "c": 16.89}, "sites": [["La", "3a", 0, 0, 0], ["Cu", "3b", 0, 0, 0.5], ["O", "6c", 0, 0, 0.3937]], "relaxed_in": "r²SCAN", "starting_structure": "a measured one from the Crystallography Open Database"}, "ground_state": {"method": "r²SCAN", "program": "dft", "energy_above_hull_meV_per_atom": 19, "magnetic_order": "none"}, "notes_on_the_results": {"notes": ["The crystal is so anisotropic that its polycrystal's shear modulus, and what follows from that, is only a rough guide."]}, "run_times": {"this_property": ["r²SCAN relaxation in a fixed cell for the elastic constants, 5 runs (4 atoms, 256 k-points): from 3 s (1 step) to 12 s (3 steps) on 4 vCPUs (AMD EPYC), summing to 47 s."]}}